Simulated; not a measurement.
{"formula": "Ba2MgBiSb", "space_group": "Cmc2_1", "property": "effective masses", "method": {"name": "r²SCAN+rVV10 without spin–orbit coupling or phonons, as the bare bands' conductivity masses, averaged over each edge's carriers at 300 K", "program": "The DFT code and BoltzTraP2 26.3.1", "known_error": "Without spin–orbit coupling, masses in compounds of Tl, Pb, Bi, Po or At can be far off, and in our tests on two lead chalcogenides were about four times the measured ones or more."}, "notes": ["A carrier's mass is the harmonic mean over directions.", "The distance to the next band is the least at one k-point, among the states within 0.1 eV of the edge.", "Spin–orbit coupling on its heavy atoms can change the masses markedly.", "Coordinates of k are in the reciprocal axes of the conventional cell.", "The remaining notes are on the crystal's structure and ground state.", "The ground state's two gaps alone don't show whether spin–orbit coupling has inverted the bands.", "Without spin–orbit coupling, the gap in r²SCAN+rVV10 of a compound of Pb, Bi or Po can be far wider than the real one, as it is in PbTe and Bi₂Te₃.", "With spin–orbit coupling a gap in r²SCAN+rVV10 is usually too narrow, unless the bands are inverted, so it needn't be nearer the real one than the gap without."], "values": {"electron_mass_mₑ": 0.37, "electron_masses_by_direction_mₑ": {"along a": 0.18, "along c": 0.67, "along b": 0.91}, "electron_density_of_states_mass_mₑ": 0.46, "effective_density_of_conduction_states_at_300_K_per_cm3": 7.9e+18, "conduction_bottom_at": "zone-boundary point k = (0, 1, 0)", "distance_to_the_next_conduction_band_eV": 0.69, "hole_mass_mₑ": 0.64, "hole_masses_by_direction_mₑ": {"along a": 0.44, "along b": 0.7, "along c": 1.0}, "hole_density_of_states_mass_mₑ": 0.69, "effective_density_of_valence_states_at_300_K_per_cm3": 1.4e+19, "valence_top_at": "Γ", "distance_to_the_next_valence_band_eV": 0.02}, "structure": {"cell": {"a": 4.957, "b": 18.597, "c": 8.423}, "sites": [["Ba", "4a", 0, 0.033, 0], ["Ba", "4a", 0, 0.2022, 0.3171], ["Mg", "4a", 0, 0.4085, 0.145], ["Bi", "4a", 0, 0.1693, 0.7258], ["Sb", "4a", 0, 0.44, 0.7946]], "relaxed_in": "r²SCAN+rVV10", "starting_structure": "a calculated one from the Open Quantum Materials Database"}, "ground_state": {"method": "r²SCAN+rVV10", "program": "dft", "energy_above_hull_meV_per_atom": 5, "magnetic_order": "none"}, "run_times": {"this_property": ["r²SCAN+rVV10 single point with band energies, 6 runs (10 atoms, 60 k-points): from 13 s (bands at 37 k-points) to 31 s (bands at 320 k-points) on 16 vCPUs (AMD EPYC), summing to 2.3 min.", "BoltzTraP2, band interpolation and Boltzmann transport (10 atoms, 6 bands, 488 irreducible k-points): 16 s on 4 vCPUs (AMD EPYC).", "Together these used 38 vCPU-minutes."]}}